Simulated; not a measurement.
{"formula": "Zn2Sn2As3P", "space_group": "C2", "property": "point defect", "of": {"defect": "P vacancy"}, "method": {"name": "HSE06 supercell at one k-point, with the atoms held where r²SCAN+rVV10 left them after a search in PBEsol, and corrected for its size", "program": "VASP 6.6.1, with our DFT code for the band gap and the permittivities, and pydefect 0.10.1 for the correction", "known_error": "Seven anion vacancies' levels were 0.5 eV from measured ones on average."}, "notes": ["Charges from +3 to −3 were calculated, in a supercell of 48 atoms whose images lie 10.8 Å apart. There, at one mean-value k-point, away from Γ, VASP relaxed 18 defect structures with PBEsol, and then, with r²SCAN+rVV10, the best at each charge that the defect held. A relaxation stops, often at its first step in the second functional, once it is predicted to gain under 4 meV more in the first or 8 meV in the second, and that gain is counted. One that runs out of steps may have up to 50 meV left. The size correction (after Kumagai and Oba) uses a static permittivity of 14.5 to 15.1 by axis."], "caution": "The crystal's structure or ground state is in some doubt; see the notes after the results.", "values": {"host_band_gap_eV": 0.97, "stable_charges": [1, 0, -1], "transition_levels": [{"charges": "+1/0", "above_valence_band_eV": 0.36, "below_conduction_band_eV": 0.61}, {"charges": "0/-1", "above_valence_band_eV": 0.62, "below_conduction_band_eV": 0.35}]}, "structure": {"cell": {"a": 12.968, "b": 5.792, "c": 5.775, "beta": 116.44}, "sites": [["Zn", "4c", 0.1206, 0, 0.8604], ["Sn", "4c", 0.1244, 0.4877, 0.3776], ["As", "2a", 0, 0.7662, 0], ["As", "4c", 0.2499, 0.7416, 0.7769], ["P", "2b", 0, 0.2252, 0.5]], "relaxed_in": "r²SCAN+rVV10", "starting_structure": "a calculated one from the Open Quantum Materials Database"}, "ground_state": {"method": "r²SCAN+rVV10", "program": "our DFT code", "energy_above_hull_meV_per_atom": 2, "magnetic_order": "none"}, "notes_on_the_results": {"notes": ["VASP then ran HSE06 on three of the defect's structures and on the perfect cell, with the atoms held. Those are the states that were stable in r²SCAN or might become so, and the hybrid hasn't tested any other charge. The valence-band top is the perfect cell's highest level, moved by r²SCAN's step from its k-point to the true top, and the gap of 1.0 eV is HSE06's by our DFT code. These values leave out spin–orbit coupling, which narrows the ground state's gap by 0.07 eV.", "As the Fermi level rises through the gap, the defect's charge goes from +1 to 0, then −1. (+1/0) lies 0.36 eV above the valence-band top and 0.61 eV below the conduction-band bottom. (0/−1) lies 0.62 eV above the valence-band top and 0.35 eV below the conduction-band bottom.", "Counting from the valence-band top, the study from r²SCAN+rVV10's energies, in the same gap, has (0/−1) at 0.57 eV.", "At a charge of +1, its 2 nearest Zn (at first 2.36 Å away) move about 0.45 Å outwards, and its 2 nearest Sn (at first 2.54 Å away) move about 0.35 Å inwards. At a charge of 0, with one unpaired electron and 63% of the atoms' spin on two Sn and two As, its 2 nearest Zn (at first 2.36 Å away) move about 0.35 Å outwards, and its 2 nearest Sn (at first 2.54 Å away) move about 0.4 Å inwards. At a charge of −1, its 2 nearest Zn (at first 2.36 Å away) move about 0.25 Å outwards, and its 2 nearest Sn (at first 2.54 Å away) move about 0.45 Å inwards.", "The remaining notes are on the crystal's structure and ground state.", "At its size, the gap in r²SCAN+rVV10 is typically 20 to 40% too narrow, by our tests, and can be under half the real one."]}, "run_times": {"this_property": ["Our DFT code, r²SCAN single point, 2 runs (8 atoms): 11 s (48 k-points) and 22 s (200 k-points) on 4 vCPUs (AMD EPYC).", "Our DFT code, r²SCAN single point with band energies (8 atoms, 135 k-points, bands at 172 k-points): 15 s on 16 vCPUs (AMD EPYC).", "Our DFT code, r²SCAN single point with band energies, 2 runs (8 atoms): 12 s (5×5×5 k-mesh, bands at 4 k-points) and 19 s (135 k-points, bands at 5 k-points) on 4 vCPUs (AMD EPYC).", "Our DFT code, HSE06 single point with band energies (8 atoms, 75 k-points, bands at 3 k-points): 1.9 min on 16 vCPUs (AMD EPYC).", "Our DFT code, r²SCAN DFPT Γ-point phonons, permittivity and Born charges with their ground state (8 atoms, 200 k-points, further k-points of its own for the field's response): 3.7 min on 16 vCPUs (AMD EPYC).", "pydefect, finite-size charge corrections, 21 runs: 2 to 3 s each on 4 vCPUs (AMD EPYC), summing to 50 s.", "Its runs, timed or not, include those on the perfect crystal, and the semilocal search for the defect's structures."]}}